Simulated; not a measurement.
{"formula": "Sr4CaS5", "space_group": "I4/mmm", "property": "Seebeck coefficient against doping and temperature", "of": {"carriers": "holes"}, "method": {"name": "Boltzmann equation at a constant relaxation time, on r²SCAN's bands with spin–orbit coupling and without rVV10", "program": "The DFT code and BoltzTraP2 26.3.1", "known_error": "In our only tests with gaps over 1 eV in r²SCAN, on three oxides and TiCoSb, whose gaps reach 2.2 eV, it fell short of all 14 measured coefficients, typically by a third. Our checks add no k-points between the lines that a note describes, so a value can occasionally be off by several times what they show, above all where many bands cross near an edge, as in a supercell."}, "notes": ["Each mass is that of one parabolic band with as many holes and the same conductivity or Seebeck coefficient.", "The values without an axis are for grains of all orientations side by side.", "While one sign of carrier conducts, the coefficient depends on how the relaxation time changes with energy, and not on its length. The second set of values has scattering in proportion to the density of states, which in doped crystals missed measurements by more, nearly always falling short, and sometimes had the wrong sign.", "Doping only moves the Fermi level in the static crystal's bands, which is crude at 10²¹ per cm³. Phonon drag and polarons are left out, and whether the crystal can be so doped or so heated isn't calculated.", "The remaining notes are on the crystal's structure and ground state.", "The gap in r²SCAN+rVV10 is typically 20 to 30% too narrow, by our tests."], "caution": "Some of these results are doubtful; see the notes after them.", "values": {"net_doping_per_cm3": [1e+18, 1e+19, 1e+20, 1e+21], "seebeck_coefficient_microvolt_per_K": {"300 K": [541, 345, 167, 60], "600 K": [655, 458, 267, 116], "900 K": [726, 528, 334, 164]}, "seebeck_coefficient_with_scattering_by_density_of_states_microvolt_per_K": {"300 K": [476, 280, 107, 25], "600 K": [578, 380, 192, 56], "900 K": [641, 443, 250, 87]}, "seebeck_coefficient_by_axis_microvolt_per_K": {"a": {"300 K": [543, 348, 171, 62], "600 K": [659, 462, 271, 119], "900 K": [730, 532, 337, 167]}, "c": {"300 K": [534, 338, 159, 54], "600 K": [644, 446, 256, 109], "900 K": [715, 517, 323, 156]}}, "conductivity_over_relaxation_time_1e18_per_ohm_m_s": {"300 K": [0.028, 0.27, 2.5, 21], "600 K": [0.024, 0.23, 2.3, 20], "900 K": [0.021, 0.21, 2.1, 19]}, "conductivity_over_relaxation_time_by_axis_1e18_per_ohm_m_s": {"a": {"300 K": [0.029, 0.29, 2.7, 24], "600 K": [0.026, 0.26, 2.5, 23], "900 K": [0.023, 0.23, 2.3, 21]}, "c": {"300 K": [0.024, 0.24, 2.2, 15], "600 K": [0.019, 0.19, 1.8, 15], "900 K": [0.016, 0.16, 1.6, 13]}}, "fermi_level_below_the_valence_band_top_eV": {"300 K": [-0.1, -0.03, 0.04, 0.19], "600 K": [-0.26, -0.14, -0.01, 0.18], "900 K": [-0.45, -0.27, -0.08, 0.14]}, "conductivity_mass_in_electron_masses": {"300 K": [1.0, 1.0, 1.1, 1.3], "600 K": [1.2, 1.2, 1.2, 1.4], "900 K": [1.3, 1.3, 1.4, 1.5]}, "seebeck_mass_in_electron_masses": {"300 K": [1.4, 1.5, 1.5, 2.0], "600 K": [1.8, 1.8, 1.8, 2.2], "900 K": [2.0, 2.0, 2.1, 2.3]}, "highest_power_factor_over_relaxation_time_1e10_W_per_m_K2_s": {"300 K": 8.4, "600 K": 27, "900 K": 50}, "doping_at_that_power_factor_per_cm3": {"300 K": 5e+20, "600 K": 1e+21, "900 K": 1e+21}, "seebeck_coefficient_at_that_power_factor_microvolt_per_K": {"300 K": 85, "600 K": 116, "900 K": 164}, "with_a_coefficient_of_at_least_100_microvolt_per_K": {"highest_power_factor_over_relaxation_time_1e10_W_per_m_K2_s": {"300 K": 8.2}, "doping_at_that_power_factor_per_cm3": {"300 K": 4e+20}, "seebeck_coefficient_at_that_power_factor_microvolt_per_K": {"300 K": 101}}, "gap_of_these_bands_eV": 2.83}, "structure": {"cell": {"a": 4.214, "c": 29.733}, "sites": [["Sr", "4e", 0, 0, 0.199], ["Sr", "4e", 0, 0, 0.4017], ["Ca", "2a", 0, 0, 0], ["S", "2b", 0, 0, 0.5], ["S", "4e", 0, 0, 0.0969], ["S", "4e", 0, 0, 0.3004]], "relaxed_in": "r²SCAN+rVV10", "starting_structure": "a calculated one from the Alexandria database"}, "ground_state": {"method": "r²SCAN+rVV10", "program": "dft", "energy_above_hull_meV_per_atom": 15, "magnetic_order": "none"}, "notes_on_the_results": {"notes": ["The bands have a gap of 2.83 eV, against a gap of 2.86 eV without spin–orbit coupling.", "The sums count the calculated bands' states within 1.2 eV of the band edges, with BoltzTraP2's limit on the Fermi function's argument (fd._FD_XMAX) set to 60. For the second set, our script finds the mean squared velocity at each energy in bins of 0.005 meV, on up to eight randomly shifted k-meshes.", "BoltzTraP2 interpolated the bands from 255 k-points that symmetry leaves distinct, and misses further points near the edges by about 2 meV. The crystal's lattice planes lie up to 14.9 Å apart, so each k-point near a band edge was put on a line of 12 across the zone, at right angles to those planes. As a check, the sums were repeated with lines of half as many, and with a Fourier series that is smoother from one line to the next, each time with other random shifts. That changes the given tables of Seebeck coefficients and conductivities by 5% or less, with a coefficient's size taken as at least 86 μV/K and at most 500.", "The highest power factor is sought among the dopings of 10¹⁷ to 10²¹ per cm³ that give the coefficient the carriers' own sign, and leave the Fermi level within 0.5 eV of the gap. At 600 and 900 K it is still rising at one of those limits. At 300 K its coefficient is under 100 μV/K in size, so the carriers' own conduction of heat would leave a poor thermoelectric."]}, "run_times": {"this_property": ["r²SCAN single point, 2 runs (10 atoms): 11 s (49 k-points) and 14 s (243 k-points) on 4 vCPUs (AMD EPYC).", "r²SCAN single point with band energies, 3 runs (10 atoms, 49 k-points): from 11 s (bands at 15 k-points) to 19 s (bands at 34 k-points) on 4 vCPUs (AMD EPYC), summing to 43 s.", "r²SCAN+SOC single point with band energies, 3 runs (10 atoms, 49 k-points): from 7 s (bands at 30 k-points) to 25 s (bands at 73 k-points) on 16 vCPUs, summing to 40 s.", "r²SCAN+SOC single point with band energies (10 atoms, 49 k-points, bands at 155 k-points): 51 s on 16 vCPUs (Intel Xeon).", "BoltzTraP2, band interpolation and Boltzmann transport, 3 runs (10 atoms, 16 bands): from 14 s (165 irreducible k-points) to 16 s (255 irreducible k-points) on 4 vCPUs (AMD EPYC), summing to 46 s.", "Together these used 32 vCPU-minutes."]}}